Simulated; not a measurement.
{"formula": "NiSb2F8", "space_group": "C2/c", "property": "effective masses", "method": {"name": "r²SCAN+U without spin–orbit coupling or phonons, as the bare bands' conductivity masses, averaged over each edge's carriers at 300 K", "program": "The DFT code and BoltzTraP2 26.3.1"}, "notes": ["A carrier's mass is the harmonic mean over directions.", "The distance to the next band is the least at one k-point, among the states within 0.1 eV of the edge.", "The moments are held in their order, which a real crystal may have lost at 300 K. Another order, even of nearly the same energy, can halve or double a heavy mass.", "These masses can depend strongly on the U, and with the same U two codes differed by a quarter in one of our tests. Real carriers in such a crystal may hop as small polarons, which are left out.", "Coordinates of k are in the reciprocal axes of the conventional cell.", "The remaining notes are on the crystal's structure and ground state.", "In our tests on five chlorides and bromides, the gap in r²SCAN with a U was up to 1.5 eV too narrow. We have tested no fluoride, whose gap may be several eV too narrow.", "r²SCAN+U can choose the wrong magnetic order, or give one to a crystal that really has none."], "caution": "Some of these results are doubtful; see the notes after them.", "structure": {"cell": {"a": 11.448, "b": 8.098, "c": 9.569, "beta": 121.41}, "sites": [["Ni", "4e", 0, 0.1654, 0.25], ["Sb", "8f", 0.2243, 0.0486, 0.6448], ["F", "8f", 0.0856, 0.145, 0.1165], ["F", "8f", 0.1306, 0.3371, 0.3963], ["F", "8f", 0.1418, 0.0029, 0.9082], ["F", "8f", 0.1519, 0.3688, 0.7866]], "relaxed_in": "r²SCAN+U (U = 2.4 eV on Ni)", "starting_structure": "a calculated one from the Alexandria database"}, "values": {"electron_mass_mₑ": 21, "electron_masses_by_direction_mₑ": {"at 9° from a": 14, "at 9° from the normal to the ab plane": 20, "along b": 39}, "electron_density_of_states_mass_mₑ": 17, "effective_density_of_conduction_states_at_300_K_per_cm3": 1.7e+21, "conduction_bottom_at": "zone-boundary point k = (0.5, 0.5, 0)", "distance_to_the_next_conduction_band_of_its_spin_eV": 0.0, "hole_mass_mₑ": 7.5, "hole_masses_by_direction_mₑ": {"along b": 5.6, "at 16° from c": 7.6, "at 16° from the normal to the bc plane": 11}, "hole_density_of_states_mass_mₑ": 8.1, "effective_density_of_valence_states_at_300_K_per_cm3": 5.7e+20, "valence_top_at": "near k = (0.11, 0, 0.22)", "distance_to_the_next_valence_band_of_its_spin_eV": 0.0}, "ground_state": {"method": "r²SCAN+U", "program": "dft", "energy_above_hull_meV_per_atom": 62, "magnetic_order": "antiferromagnetic"}, "notes_on_the_results": {"notes": ["HSE06 puts the conduction bottom at zone-boundary point k = (1, 0, 0), so the electrons' masses may differ from these."], "on_the_method": {"known_error": "We have no test on magnets or on bands as narrow as its electrons' and holes', whose masses depend strongly on the functional and the U, and whose real carriers often hop as small polarons."}}, "run_times": {"this_property": ["r²SCAN+U single point with band energies, 6 runs (22 atoms, 120 k-points, spin-polarised): from 43 s (bands at 1 k-point) to 3.4 min (bands at 320 k-points) on 16 vCPUs (AMD EPYC), summing to 12 min.", "BoltzTraP2, band interpolation and Boltzmann transport (22 atoms, 14 bands, 330 irreducible k-points): 7 s on 4 vCPUs (Intel Xeon).", "Together these used 3.2 vCPU-hours."]}}